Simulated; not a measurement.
{"formula": "Cu3Ga3Te4Se2", "space_group": "C2", "property": "point defect", "of": {"defect": "F on Se's site", "site": ["Se", "2a", 0, 0.2501, 0]}, "method": {"name": "HSE06 supercell at one k-point, with the atoms held where r²SCAN+rVV10 left them after a search in PBEsol, and corrected for its size", "program": "VASP 6.6.1, with our DFT code for the band gap and the permittivities, and pydefect 0.10.1 for the correction", "known_error": "Twenty donors' levels were 0.13 eV from measured ones on average, but the eight deeper than 0.1 eV were 0.3 off and the worst 1.2."}, "notes": ["Charges from +1 to −1 were calculated, in a supercell of 96 atoms whose images lie 11.7 Å apart. There, at one mean-value k-point, away from Γ, VASP relaxed 13 defect structures with PBEsol, and then, with r²SCAN+rVV10, the best at each charge that the defect held. A relaxation stops, often at its first step in the second functional, once it is predicted to gain under 4 meV more in the first or 8 meV in the second, and that gain is counted. One that runs out of steps may have up to 50 meV left. The size correction (after Kumagai and Oba) uses a static permittivity of 12.6 to 13.5 by axis. Of three sites it is on the one that is lowest at a charge of +1, by 0.05 and 0.31 eV in PBEsol. Its other charges were started only there, and on another site its levels may differ.", "Only the nearest neighbours are listed, so longer bonds may be left out.", "The remaining notes are on the crystal's structure and ground state.", "r²SCAN+rVV10 puts Cu's and Ag's filled d levels too high, so such a compound's gap is typically 0.6 to 1.1 eV too narrow, and can close.", "With spin–orbit coupling a gap in r²SCAN+rVV10 is usually too narrow, so it needn't be nearer the real one than the gap without."], "caution": "The crystal's structure or ground state is in some doubt; see the notes after the results.", "values": {"host_band_gap_eV": 1.31, "stable_charges": [1, -1], "transition_levels": [{"charges": "+1/-1", "above_valence_band_eV": 0.77, "below_conduction_band_eV": 0.54}]}, "structure": {"cell": {"a": 35.382, "b": 5.875, "c": 5.86, "beta": 99.27}, "sites": [["Cu", "4c", 0.0363, 0, 0.2854], ["Cu", "4c", 0.1253, 0.5145, 0.3844], ["Cu", "4c", 0.2057, 0.5201, 0.9399], ["Ga", "4c", 0.0385, 0.498, 0.7887], ["Ga", "4c", 0.1246, 0.9961, 0.865], ["Ga", "4c", 0.2066, 0.9907, 0.4686], ["Te", "4c", 0.0812, 0.2501, 0.5629], ["Te", "4c", 0.0811, 0.7529, 0.0913], ["Te", "4c", 0.1663, 0.2633, 0.1652], ["Te", "4c", 0.2499, 0.2538, 0.7637], ["Se", "2a", 0, 0.2501, 0], ["Se", "2b", 0, 0.7478, 0.5], ["Se", "4c", 0.1649, 0.7494, 0.6637]], "relaxed_in": "r²SCAN+rVV10", "starting_structure": "a calculated one from the Materials Project"}, "ground_state": {"method": "r²SCAN+rVV10", "program": "our DFT code", "energy_above_hull_meV_per_atom": 17, "magnetic_order": "none"}, "notes_on_the_results": {"notes": ["VASP then ran HSE06 on four of the defect's structures and on the perfect cell, with the atoms held. Those are the states that were stable in r²SCAN or might become so, and the hybrid hasn't tested any other charge. The valence-band top is the perfect cell's highest level, moved by r²SCAN's step from its k-point to the true top, and the gap of 1.3 eV is HSE06's by our DFT code. These values leave out spin–orbit coupling, which narrows the ground state's gap by 0.13 eV.", "As the Fermi level rises through the gap, the defect's charge goes from +1 to −1. (+1/−1) lies 0.77 eV above the valence-band top and 0.54 eV below the conduction-band bottom. It takes more than one electron at once (negative U), and there the charge 0 lies 0.31 eV higher.", "Counting from the valence-band top, the study from r²SCAN+rVV10's energies, in the same gap, has (+1/−1) at 0.71 eV.", "At a charge of +1, it has 2 Ga at 2.00 Å, where Se had 2 Cu at 2.43 Å and 2 Ga at 2.46 Å (of which 2 Cu are now 3.81 to 3.86 Å away), and lies 1.0 Å off the site. At a charge of −1, it has 1 Ga at 1.86 Å and 1 Cu at 2.41 Å, where Se had 2 Cu at 2.43 Å and 2 Ga at 2.46 Å (of which 1 Cu is now 3.31 Å away and 1 Ga is now 2.68 Å away), and lies 1.2 Å off the site, and one Ga atom has moved 1.1 Å towards the defect's site.", "The remaining notes are on the crystal's structure and ground state.", "The ground state's band edges weren't searched for again with spin–orbit coupling, so its gap with that may be too wide."]}, "run_times": {"this_property": ["Our DFT code, r²SCAN single point (24 atoms, 20 k-points): 29 s on 4 vCPUs (AMD EPYC 9R45).", "Our DFT code, r²SCAN single point (24 atoms, 80 k-points): 26 s on 16 vCPUs (AMD EPYC).", "Our DFT code, r²SCAN single point with band energies, 3 runs (24 atoms): from 54 s (35 k-points, bands at 4 k-points) to 5.1 min (42 k-points, bands at 62 k-points) on 4 vCPUs (Intel Xeon), summing to 7.1 min.", "Our DFT code, HSE06 single point with band energies (24 atoms, 25 k-points, bands at 1 k-point): 7.7 min on 32 vCPUs (Intel Xeon).", "Our DFT code, r²SCAN DFPT Γ-point phonons, permittivity and Born charges with their ground state (24 atoms, 80 k-points, further k-points of its own for the field's response): 12 min on 16 vCPUs (AMD EPYC).", "pydefect, finite-size charge corrections, 17 runs: 2 to 4 s each on 4 vCPUs (Intel Xeon), summing to 44 s.", "Its runs, timed or not, include those on the perfect crystal, and the semilocal search for the defect's structures."]}}